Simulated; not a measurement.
{"formula": "BaAgBiSe3", "space_group": "P2_1/m", "property": "infrared spectrum", "method": {"name": "r²SCAN+rVV10, from the harmonic vibrations at Γ and the Born charges, with the response to a field in r²SCAN", "program": "dft", "known_error": "In our tests of r²SCAN on 200 measured infrared and Raman lines of 41 crystals, half of the frequencies were within 1.6% and nine in ten within 7%, soft ones worst, but no intensity was compared with a measurement."}, "notes": ["By symmetry, the optical modes are 12Ag + 6Bg, seen in Raman spectra alone; and 5Au + 10Bu, seen in infrared spectra alone.", "Only a few kinds of bond are examined in naming a mode's motion, so it may also stretch others.", "The lines are at their harmonic, transverse frequencies. Stability away from Γ wasn't calculated. Intensities are areas, averaged over directions and for a mole of the formula as it's written. A relative one has the largest as 100, and is null where symmetry forbids the line. Brackets give the direction of the field that is absorbed. Only the main shares of the kinetic energy are given.", "The values leave out spin–orbit coupling.", "The remaining notes are on the crystal's structure and ground state.", "r²SCAN+rVV10 puts Cu's and Ag's filled d levels too high, so such a compound's gap is typically 0.6 to 1.1 eV too narrow, and can close.", "With spin–orbit coupling a gap in r²SCAN+rVV10 is usually too narrow, so it needn't be nearer the real one than the gap without."], "structure": {"cell": {"a": 8.703, "b": 4.304, "c": 9.486, "beta": 105.05}, "sites": [["Ag", "2e", 0.0828, 0.25, 0.0867], ["Ba", "2e", 0.2004, 0.25, 0.7516], ["Bi", "2e", 0.6769, 0.25, 0.6541], ["Se", "2e", 0.1002, 0.25, 0.3778], ["Se", "2e", 0.5547, 0.25, 0.3395], ["Se", "2e", 0.7536, 0.25, 0.9782]], "relaxed_in": "r²SCAN+rVV10", "starting_structure": "a calculated one from the Alexandria database"}, "values": {"infrared_active_lines": 15, "strongest_line_cm-1": 102, "its_intensity_km_per_mol": 472, "total_intensity_km_per_mol": 1679, "highest_polar_longitudinal_frequency_cm-1": 181, "lines": [{"frequency_cm-1": 32, "symmetry": "Bu (⊥ b)", "relative_intensity": 0, "raman_active": false, "kinetic_energy": "Ag 44%, Se 32%, Ba 16%"}, {"frequency_cm-1": 34, "symmetry": "Ag", "relative_intensity": null, "raman_active": true, "kinetic_energy": "Bi 47%, Ba 31%, Se 18%"}, {"frequency_cm-1": 40, "symmetry": "Bg", "relative_intensity": null, "raman_active": true, "kinetic_energy": "Bi 91%"}, {"frequency_cm-1": 43, "symmetry": "Au (∥ b)", "relative_intensity": 7, "raman_active": false, "kinetic_energy": "Ag 44%, Bi 42%"}, {"frequency_cm-1": 53, "symmetry": "Ag", "relative_intensity": null, "raman_active": true, "kinetic_energy": "Ba 36%, Bi 30%, Se 22%"}, {"frequency_cm-1": 54, "symmetry": "Au (∥ b)", "relative_intensity": 49, "raman_active": false, "kinetic_energy": "Ba 26%, Bi 26%, Se 25%", "motion": "stretches Bi–Se"}, {"frequency_cm-1": 56, "symmetry": "Bg", "relative_intensity": null, "raman_active": true, "kinetic_energy": "Ba 59%, Se 28%"}, {"frequency_cm-1": 66, "symmetry": "Bu (⊥ b)", "relative_intensity": 0, "raman_active": false, "kinetic_energy": "Ag 47%, Bi 29%, Se 18%"}, {"frequency_cm-1": 71, "symmetry": "Ag", "relative_intensity": null, "raman_active": true, "kinetic_energy": "Ag 64%, Bi 29%"}, {"frequency_cm-1": 73, "symmetry": "Bu (⊥ b)", "relative_intensity": 13, "raman_active": false, "kinetic_energy": "Ba 31%, Bi 26%, Se 21%"}, {"frequency_cm-1": 85, "symmetry": "Ag", "relative_intensity": null, "raman_active": true, "kinetic_energy": "Ag 53%, Se 30%"}, {"frequency_cm-1": 85, "symmetry": "Bg", "relative_intensity": null, "raman_active": true, "kinetic_energy": "Ag 48%, Se 39%"}, {"frequency_cm-1": 89, "symmetry": "Ag", "relative_intensity": null, "raman_active": true, "kinetic_energy": "Ba 53%, Ag 27%"}, {"frequency_cm-1": 95, "symmetry": "Au (∥ b)", "relative_intensity": 66, "raman_active": false, "kinetic_energy": "Se 55%, Ba 36%", "motion": "stretches Bi–Se"}, {"frequency_cm-1": 96, "symmetry": "Bu (⊥ b)", "relative_intensity": 43, "raman_active": false, "kinetic_energy": "Ba 63%, Se 25%"}, {"frequency_cm-1": 102, "symmetry": "Bu (⊥ b)", "relative_intensity": 100, "raman_active": false, "kinetic_energy": "Se 49%, Ba 35%", "motion": "stretches Bi–Se"}, {"frequency_cm-1": 104, "symmetry": "Bg", "relative_intensity": null, "raman_active": true, "kinetic_energy": "Se 72%, Ba 21%", "motion": "stretches Bi–Se"}, {"frequency_cm-1": 104, "symmetry": "Ag", "relative_intensity": null, "raman_active": true, "kinetic_energy": "Ba 51%, Bi 23%, Se 22%"}, {"frequency_cm-1": 109, "symmetry": "Ag", "relative_intensity": null, "raman_active": true, "kinetic_energy": "Se 85%", "motion": "stretches Bi–Se"}, {"frequency_cm-1": 111, "symmetry": "Au (∥ b)", "relative_intensity": 29, "raman_active": false, "kinetic_energy": "Se 74%, Ba 15%", "motion": "stretches Ag–Se"}, {"frequency_cm-1": 127, "symmetry": "Bu (⊥ b)", "relative_intensity": 9, "raman_active": false, "kinetic_energy": "Se 63%, Ag 21%", "motion": "stretches Ag–Se and Bi–Se"}, {"frequency_cm-1": 133, "symmetry": "Ag", "relative_intensity": null, "raman_active": true, "kinetic_energy": "Se 69%", "motion": "stretches Ag–Se"}, {"frequency_cm-1": 134, "symmetry": "Bu (⊥ b)", "relative_intensity": 0, "raman_active": false, "kinetic_energy": "Se 83%", "motion": "stretches Ag–Se and Bi–Se"}, {"frequency_cm-1": 134, "symmetry": "Au (∥ b)", "relative_intensity": 5, "raman_active": false, "kinetic_energy": "Se 98%", "motion": "stretches Bi–Se"}, {"frequency_cm-1": 136, "symmetry": "Bg", "relative_intensity": null, "raman_active": true, "kinetic_energy": "Se 95%", "motion": "stretches Bi–Se"}, {"frequency_cm-1": 140, "symmetry": "Ag", "relative_intensity": null, "raman_active": true, "kinetic_energy": "Se 87%", "motion": "stretches Bi–Se"}, {"frequency_cm-1": 141, "symmetry": "Bg", "relative_intensity": null, "raman_active": true, "kinetic_energy": "Se 60%, Ag 37%", "motion": "stretches Ag–Se"}, {"frequency_cm-1": 145, "symmetry": "Ag", "relative_intensity": null, "raman_active": true, "kinetic_energy": "Se 91%", "motion": "stretches Ag–Se"}, {"frequency_cm-1": 145, "symmetry": "Bu (⊥ b)", "relative_intensity": 27, "raman_active": false, "kinetic_energy": "Se 57%, Bi 26%", "motion": "stretches Bi–Se and Ag–Se"}, {"frequency_cm-1": 150, "symmetry": "Ag", "relative_intensity": null, "raman_active": true, "kinetic_energy": "Se 69%, Bi 20%", "motion": "stretches Bi–Se"}, {"frequency_cm-1": 155, "symmetry": "Bu (⊥ b)", "relative_intensity": 2, "raman_active": false, "kinetic_energy": "Se 93%", "motion": "stretches Bi–Se"}, {"frequency_cm-1": 157, "symmetry": "Bu (⊥ b)", "relative_intensity": 5, "raman_active": false, "kinetic_energy": "Se 89%", "motion": "stretches Bi–Se"}, {"frequency_cm-1": 163, "symmetry": "Ag", "relative_intensity": null, "raman_active": true, "kinetic_energy": "Se 95%", "motion": "stretches Bi–Se"}]}, "ground_state": {"method": "r²SCAN+rVV10", "program": "dft", "energy_above_hull_meV_per_atom": 8, "magnetic_order": "none"}, "notes_on_the_results": {"notes": ["The Born charges, as means over directions and each element's atoms, are 0.89 for Ag, 3.09 for Ba, 4.93 for Bi and −2.97 for Se. A line's dipole needn't follow from the mean Born charges, since their principal values run from 0.45 to 1.12 for Ag, from 2.59 to 3.96 for Ba, from 2.62 to 6.58 for Bi and from −4.12 to −1.59 for Se."]}, "run_times": {"this_property": ["r²SCAN+rVV10 finite-difference Γ-point phonons with their ground state (12 atoms, 72 k-points): 3.4 min on 16 vCPUs (Intel Xeon).", "r²SCAN DFPT permittivity and Born charges with their ground state (12 atoms, 72 k-points, further k-points of its own for the field's response): 78 s on 16 vCPUs (AMD EPYC).", "Together these used 75 vCPU-minutes."]}}